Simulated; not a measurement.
{"material": "amorphous SiO₂/largely crystalline HfO₂ with an oxide layer of 50% Be and 50% C, at 3.6×10¹⁴ cations/cm²", "family": "thinner and thicker dipole layers between amorphous silica and largely crystalline hafnia", "design": {"dopant": "Be", "codopant": "C", "share": 50, "cations": 4}, "added_cations_1e14_per_cm2": {"Be": 1.81, "C": 1.81}, "method": "Learned potentials made this structure. NEP89 quenched the two films, and PET-MAD relaxed them, and then, with every mass set to 25 u, melted the middle of the stack at 5000 K, held it at 3200 K for 4.5 ps, cooled it to 1400 K in 9 ps and then to 100 K, and relaxed it. r²SCAN at 500 eV (PAW, Γ point, dipole correction) then relaxed it for up to 12 steps, towards 0.12 eV/Å. Atoms tagged 0 stayed where the potentials put them, and those tagged 2 moved as one body. The undoped stacks' and crystalline oxides' values were calculated beforehand in the DFT code, with the same PAW files. A threshold shift is the vacuum step of a blank, which is the same stack with a layer of HfO₂, less this stack's. In trials with C alone, at eight cations a cell, no chain of bonds joined the silica to the hafnia in 12 of 16 cells. The shift of such a cell is that of two separate faces with the oxide between them, and not of a bonded gate stack. About half of the carbon was free CO₂. The blank's layer has as many cations as this one. What HSE06 adds to the blank is taken from a blank with eight. No cell was tested for whether bonds still join the silica to the hafnia.", "check_against_measurements": "At this dose the method failed its check. With La, Al and Y, mean shifts from the blank were 0.165 V off, where predicting no shift gives 0.166, though the three came out in the measured order. From the stack with no layer, which wasn't the check's zero, they were 0.05 V off. The measured values were interpolated or scaled from other doses, and the other elements and quantities are unchecked at this one. No measured shift was compared for Be. No measured shift was compared for C.", "limits": "There is no silicon channel, gate metal or fixed charge, and the layer was put at the interface by hand. The potentials have no explicit long-range electrostatics. PET-MAD's energies favour large dipoles more than r²SCAN's do, so it probably exaggerates differences between layers. The slab's free faces can set its gap. The melt's height is fixed by an assumed volume for each oxide, which the added thickness mostly repeats.", "note": "This is one small glass. Its step scatters from glass to glass by 0.6 to 1.2 V, depending on the layer, so only the mean of many is a prediction. A state's shares are as the DFT code divides it among the atoms, and another division would give other shares.", "zero_of_the_shifts": "The blank only adds HfO₂ to HfO₂, which should shift nothing, yet its vacuum step lies 0.21 ± 0.05 V from that of the stack with no layer, for an unknown cause. So the zero of these shifts is unsure by about that much, and those from the blank were mostly more negative than the measured ones. This layer's mean shift is negative from the blank and positive from the stack with no layer, so the calculation doesn't show which way it moves a threshold.", "threshold_shift_of_all_cells_V": {"mean": -0.078, "standard_error": 0.097, "cells": 120, "mean_from_the_stack_with_no_layer": 0.145}, "r2SCAN": {"vacuum_step_hafnia_less_silica_eV": -2.337, "slab_gap_eV": 4.197, "highest_filled_state_shares": {"O": 0.95, "Si": 0.0, "Hf": 0.04, "Be": 0.0, "C": 0.0}, "lowest_empty_state_shares": {"O": 0.4, "Si": 0.0, "Hf": 0.6, "Be": 0.0, "C": 0.0}, "threshold_shift_V": 1.217, "largest_force_left_eV_per_angstrom": 0.105, "dopants": {"Be": {"effective_coordination_number": 2.9, "oxygen_bond_angstrom": 1.538, "share_of_its_oxygens_on_Si": 0.33, "share_of_its_oxygens_on_Hf": 0.83}, "C": {"effective_coordination_number": 2.5, "oxygen_bond_angstrom": 1.221, "share_of_its_oxygens_on_Si": 0.0, "share_of_its_oxygens_on_Hf": 0.6}}, "Si_O_Si_bridges": 46, "oxygens_on_one_Si": 4, "O_O_bonds": 0}, "HSE06_on_that_structure": {"vacuum_step_hafnia_less_silica_eV": -2.494, "slab_gap_eV": 5.218}, "structure_from_the_learned_potentials": {"cell_angstrom": [10.5, 10.5, 28.0], "elements": "O O O O Si O O Si O O O Si O O Si O O Si O O O O O O O O O O Si O Si O Si O O Si O Si O O O O Si O Si O O Si O O Si Si Si O O Si O O O O O Si Si O Si Si O Si Si Si O O O O O O O O O O O Hf Hf O Hf Hf O O O O O O O O O O O O O Hf O Hf O Hf O O O Hf O O O O Hf O O O O O Hf O Hf O Hf Hf Hf Hf Hf Hf Hf Hf O O O Hf Hf O O Hf O O O Hf O Hf O O O Be C O Be O O C", "tags": "1011110101001111001100110100100110001000100101010101011100000001010010011121111122212121112221212222221212111222111122121121111121221222222211121111111111", "positions_angstrom": [[0.564, 1.626, 10.094], [8.316, 8.392, 5.585], [4.555, 4.693, 12.431], [1.97, 0.49, 12.034], [0.279, 2.914, 11.018], [8.559, 4.942, 12.605], [6.318, 6.711, 5.406], [2.828, 1.826, 11.591], [1.421, 1.264, 5.66], [6.208, 0.864, 10.626], [6.534, 1.057, 6.085], [5.37, 5.598, 6.098], [4.42, 9.477, 10.411], [4.37, 5.18, 9.78], [8.74, 9.031, 11.598], [10.012, 2.75, 12.434], [9.181, 1.003, 5.726], [1.27, 0.757, 8.957], [4.659, 0.147, 18.914], [7.451, 2.455, 12.419], [0.269, 9.429, 5.861], [5.67, 9.144, 5.893], [8.306, 7.594, 12.234], [3.256, 7.456, 9.208], [2.613, 5.385, 7.701], [6.623, 5.728, 11.101], [7.86, 4.992, 8.262], [8.038, 2.604, 7.443], [5.012, 5.616, 11.239], [3.978, 0.631, 5.861], [2.709, 4.539, 6.317], [9.042, 6.149, 10.227], [3.607, 8.115, 10.662], [3.137, 3.019, 6.614], [5.168, 0.045, 8.158], [8.206, 8.943, 8.485], [1.424, 9.836, 9.703], [0.126, 0.5, 6.244], [1.202, 4.577, 5.725], [2.591, 0.856, 8.03], [1.866, 3.166, 11.398], [9.595, 8.329, 7.907], [6.825, 8.054, 6.168], [4.532, 7.138, 11.519], [2.78, 1.459, 6.529], [3.726, 1.471, 10.264], [8.992, 4.563, 5.923], [8.112, 6.112, 11.573], [10.44, 6.802, 5.932], [5.87, 0.62, 13.357], [10.389, 5.257, 6.406], [1.33, 9.651, 11.318], [3.793, 6.082, 8.542], [10.331, 9.291, 11.769], [9.783, 3.765, 10.074], [6.876, 0.948, 12.137], [3.939, 5.173, 5.429], [8.042, 10.459, 7.92], [7.034, 8.044, 7.797], [0.086, 0.824, 7.856], [4.993, 6.322, 7.499], [9.786, 8.22, 6.291], [7.77, 4.099, 6.913], [8.225, 8.973, 10.064], [9.235, 4.966, 9.132], [4.892, 0.37, 9.785], [6.305, 4.276, 6.254], [5.329, 0.082, 6.536], [8.63, 3.385, 13.08], [7.97, 1.132, 6.808], [10.423, 5.112, 8.04], [2.296, 8.388, 11.58], [7.062, 7.185, 18.37], [10.232, 3.54, 18.914], [5.782, 7.048, 22.539], [7.144, 10.401, 18.392], [3.857, 8.728, 17.442], [9.885, 5.312, 16.863], [4.713, 3.469, 18.842], [2.492, 2.034, 17.763], [8.545, 1.797, 20.777], [1.825, 8.794, 22.166], [4.411, 0.045, 21.066], [7.275, 3.536, 18.551], [9.658, 3.547, 21.066], [6.05, 5.267, 18.385], [5.823, 5.292, 20.583], [4.102, 3.425, 14.924], [7.38, 5.22, 16.735], [9.789, 6.969, 18.911], [8.224, 7.043, 22.592], [2.972, 0.045, 22.59], [3.296, 5.295, 20.778], [3.735, 2.229, 12.871], [0.531, 7.047, 22.538], [1.538, 10.247, 17.854], [5.782, 3.544, 22.541], [0.574, 8.793, 20.581], [2.972, 3.544, 22.594], [1.824, 5.294, 22.166], [8.223, 0.044, 22.59], [7.077, 8.794, 22.167], [9.541, 8.764, 17.058], [1.825, 1.793, 22.166], [1.816, 7.204, 18.295], [0.573, 5.295, 20.58], [9.838, 0.099, 18.948], [0.445, 8.722, 18.494], [7.716, 7.706, 15.378], [3.295, 1.796, 20.777], [8.547, 8.794, 20.777], [8.544, 5.296, 20.776], [8.561, 6.851, 17.065], [4.716, 5.317, 16.996], [7.815, 9.934, 15.354], [2.027, 4.574, 17.339], [8.223, 3.546, 22.593], [5.823, 1.787, 20.584], [3.372, 0.192, 17.219], [0.572, 1.786, 20.582], [3.691, 3.659, 16.947], [7.434, 1.831, 16.754], [7.075, 1.793, 22.168], [5.709, 8.78, 18.392], [4.62, 1.443, 14.604], [0.669, 5.356, 18.422], [0.681, 1.73, 18.472], [8.554, 3.551, 16.697], [4.41, 3.546, 21.07], [6.138, 1.829, 18.406], [2.972, 7.044, 22.591], [5.823, 8.793, 20.583], [9.942, 1.83, 16.921], [9.661, 0.046, 21.064], [7.075, 5.295, 22.168], [3.295, 8.795, 20.776], [0.532, 3.547, 22.536], [4.41, 7.047, 21.067], [5.783, 0.046, 22.539], [0.531, 0.045, 22.538], [3.315, 0.197, 15.24], [8.652, 0.223, 17.088], [4.569, 7.015, 18.998], [9.661, 7.046, 21.064], [6.1, 8.908, 16.305], [1.314, 2.404, 14.685], [8.036, 10.322, 12.242], [3.339, 7.442, 18.103], [7.204, 8.85, 15.646], [4.865, 1.711, 16.74], [3.99, 3.74, 13.382], [8.638, 3.361, 14.701], [0.122, 0.42, 14.583], [0.716, 1.414, 14.618]]}, "structure_after_r2SCAN": {"cell_angstrom": [10.5, 10.5, 28.0], "elements": "O O O O Si O O Si O O O Si O O Si O O Si O O O O O O O O O O Si O Si O Si O O Si O Si O O O O Si O Si O O Si O O Si Si Si O O Si O O O O O Si Si O Si Si O Si Si Si O O O O O O O O O O O Hf Hf O Hf Hf O O O O O O O O O O O O O Hf O Hf O Hf O O O Hf O O O O Hf O O O O O Hf O Hf O Hf Hf Hf Hf Hf Hf Hf Hf O O O Hf Hf O O Hf O O O Hf O Hf O O O Be C O Be O O C", "tags": "1011110101001111001100110100100110001000100101010101011100000001010010011121111122212121112221212222221212111222111122121121111121221222222211121111111111", "positions_angstrom": [[0.554, 1.606, 10.095], [8.316, 8.392, 5.585], [4.604, 4.672, 12.413], [1.978, 0.476, 11.986], [0.292, 2.912, 10.988], [8.577, 4.924, 12.619], [6.318, 6.711, 5.406], [2.828, 1.806, 11.511], [1.421, 1.264, 5.66], [6.257, 0.878, 10.557], [6.534, 1.057, 6.085], [5.37, 5.598, 6.098], [4.482, 9.475, 10.433], [4.375, 5.172, 9.774], [8.78, 9.002, 11.578], [10.042, 2.734, 12.403], [9.181, 1.003, 5.726], [1.27, 0.757, 8.957], [4.726, -0.081, 18.701], [7.467, 2.445, 12.372], [0.269, 9.429, 5.861], [5.67, 9.144, 5.893], [8.31, 7.584, 12.236], [3.288, 7.465, 9.213], [2.613, 5.385, 7.701], [6.658, 5.702, 11.079], [7.86, 4.992, 8.262], [8.038, 2.604, 7.443], [5.047, 5.599, 11.217], [3.978, 0.631, 5.861], [2.709, 4.539, 6.317], [9.074, 6.139, 10.241], [3.665, 8.112, 10.662], [3.137, 3.019, 6.614], [5.168, 0.045, 8.158], [8.206, 8.943, 8.485], [1.431, 9.824, 9.681], [0.126, 0.5, 6.244], [1.202, 4.577, 5.725], [2.591, 0.856, 8.03], [1.887, 3.16, 11.338], [9.595, 8.329, 7.907], [6.825, 8.054, 6.168], [4.579, 7.121, 11.513], [2.78, 1.459, 6.529], [3.74, 1.45, 10.206], [8.992, 4.563, 5.923], [8.132, 6.095, 11.577], [10.44, 6.802, 5.932], [5.925, 0.513, 13.23], [10.389, 5.257, 6.406], [1.358, 9.614, 11.288], [3.793, 6.082, 8.542], [10.377, 9.204, 11.748], [9.782, 3.752, 10.058], [6.944, 0.93, 12.049], [3.939, 5.173, 5.429], [8.042, 10.459, 7.92], [7.034, 8.044, 7.797], [0.086, 0.824, 7.856], [4.993, 6.322, 7.499], [9.786, 8.22, 6.291], [7.77, 4.099, 6.913], [8.241, 8.94, 10.06], [9.235, 4.966, 9.132], [4.922, 0.362, 9.764], [6.305, 4.276, 6.254], [5.329, 0.082, 6.536], [8.659, 3.351, 13.043], [7.97, 1.132, 6.808], [10.423, 5.112, 8.04], [2.352, 8.385, 11.574], [7.125, 6.986, 18.145], [10.229, 3.307, 18.639], [5.848, 6.812, 22.318], [7.207, 10.142, 18.157], [3.899, 8.497, 17.238], [9.98, 5.138, 16.64], [4.782, 3.233, 18.65], [2.562, 1.798, 17.578], [8.611, 1.56, 20.556], [1.891, 8.557, 21.944], [4.477, -0.192, 20.845], [7.334, 3.297, 18.398], [9.725, 3.31, 20.845], [6.124, 5.053, 18.187], [5.889, 5.055, 20.362], [4.164, 3.271, 14.813], [7.476, 4.984, 16.605], [9.837, 6.754, 18.699], [8.29, 6.806, 22.37], [3.039, -0.192, 22.369], [3.362, 5.059, 20.557], [3.788, 2.176, 12.749], [0.598, 6.81, 22.316], [1.6, 10.024, 17.662], [5.848, 3.308, 22.32], [0.641, 8.556, 20.359], [3.039, 3.308, 22.372], [1.89, 5.058, 21.944], [8.29, -0.193, 22.368], [7.143, 8.557, 21.946], [9.614, 8.533, 16.817], [1.891, 1.556, 21.944], [1.874, 6.979, 18.079], [0.639, 5.059, 20.358], [9.889, -0.143, 18.726], [0.5, 8.491, 18.265], [7.719, 7.465, 15.172], [3.362, 1.559, 20.556], [8.613, 8.557, 20.555], [8.61, 5.059, 20.554], [8.622, 6.637, 16.835], [4.782, 5.101, 16.818], [7.846, 9.691, 15.13], [2.089, 4.342, 17.163], [8.29, 3.31, 22.372], [5.889, 1.55, 20.362], [3.43, -0.042, 17.008], [0.638, 1.549, 20.36], [3.756, 3.441, 16.795], [7.53, 1.615, 16.597], [7.142, 1.556, 21.946], [5.765, 8.548, 18.168], [4.623, 1.282, 14.428], [0.729, 5.151, 18.2], [0.743, 1.476, 18.244], [8.68, 3.329, 16.647], [4.476, 3.309, 20.848], [6.208, 1.578, 18.199], [3.039, 6.808, 22.37], [5.89, 8.556, 20.362], [10.038, 1.552, 16.686], [9.727, -0.191, 20.843], [7.142, 5.058, 21.946], [3.362, 8.558, 20.555], [0.599, 3.31, 22.314], [4.477, 6.81, 20.846], [5.849, -0.191, 22.318], [0.598, -0.192, 22.316], [3.343, -0.001, 15.041], [8.714, -0.02, 16.844], [4.624, 6.782, 18.786], [9.727, 6.809, 20.843], [6.116, 8.691, 16.082], [1.364, 2.101, 14.516], [8.143, 10.353, 12.171], [3.4, 7.199, 17.876], [7.218, 8.616, 15.426], [4.937, 1.48, 16.543], [4.084, 3.648, 13.301], [8.703, 3.239, 14.649], [0.144, 0.13, 14.384], [0.754, 1.118, 14.436]]}, "run_times": ["melt and quench of 2 cells with the learned potential PET-MAD, 64 runs (154 atoms): 2,190 to 4,213 s each on 4 vCPUs (AMD EPYC, Intel Xeon).", "r²SCAN relaxation, 121 runs (154 atoms): 111 to 4,008 s each on 16 vCPUs (AMD EPYC, Intel Xeon).", "HSE06 single point, 4 runs (154 atoms): 328 to 388 s each on 16 vCPUs (AMD EPYC)."]}